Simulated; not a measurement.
{"formula": "CaZrWO6", "space_group": "P-31c", "property": "orbital make-up of the electronic states", "method": {"name": "r²SCAN, with Löwdin's projections of the states", "program": "our DFT code", "known_error": "In our tests on 61 crystals, our DFT code and VASP agreed within 0.05 eV on a centre and 1 point on a share nine times in ten, but another choice of orbitals often changes a share by 10 to 60% of itself, and typically moves a centre by 0.1 eV, or by 0.3 for an early metal's d and 0.7 for a metal's p."}, "notes": ["Our DFT code projects the states on free atoms' orbitals, made orthogonal by Löwdin's method, and our own script averages over energy, so counts and shares are approximate.", "A shell's centre is the mean energy of the middle 80% of its filled states, over all its element's atoms, and its marks are the means around their 10% and 90% points. Its count includes its share of the bonds, so a formally empty shell has one too.", "What a shell has below the lowest energy that is counted, as in the 2s bands of N, O and F, is left out, so its count can be short.", "Energies are from the valence-band top, and states are counted down to −12 eV. A shell may have gaps between its marks, so its centre is a mean and needn't be a level. Weight in a distant band can pull a mark far out, and the centre too.", "The shares of the highest filled and the lowest empty state are means over any states that are degenerate with them. Those within 0.3 eV can differ, since a flatter band nearby can outweigh that state.", "The rest of the states lies in shells that aren't named, such as most elements' outer s, or in no orbital, as between the atoms. Most metals' empty p shells aren't projected on, so their neighbours' counts and shares take in part of that weight.", "The empty d shell of Ca is projected on for the shares, and not for the counts.", "The d shell of Ca is wide enough to take in part of the neighbours' states, so its weight in the filled states can be too high.", "These states are calculated without spin–orbit coupling, which would split W 5d.", "The remaining notes are on the crystal's structure and ground state.", "In a wide-gap oxide of Ti, V, Nb, Ta, Mo or W, the gap in r²SCAN is typically 0 to 15% below the measured edge of absorption, by our tests."], "structure": {"cell": {"a": 5.34, "c": 9.803}, "sites": [["Ca", "2b", 0, 0, 0], ["Zr", "2c", "1/3", "2/3", 0.25], ["W", "2d", "2/3", "1/3", 0.25], ["O", "12i", 0.0238, 0.3787, 0.641]], "relaxed_in": "r²SCAN", "starting_structure": "a calculated one from the Alexandria database"}, "values": {"filled_shells": {"Zr 4d": {"electrons_per_atom": 1.7, "centre_eV": -2.89, "lower_mark_eV": -4.4, "upper_mark_eV": -1.0}, "W 5d": {"electrons_per_atom": 3.0, "centre_eV": -3.97, "lower_mark_eV": -4.5, "upper_mark_eV": -2.7}, "O 2p": {"electrons_per_atom": 4.9, "centre_eV": -1.87, "lower_mark_eV": -4.2, "upper_mark_eV": -0.3}}, "shares_within_0.3_eV_of_the_valence_band_top_percent": {"O 2p": 96, "Zr 4d": 1, "Ca 3d": 1, "the rest": 2}, "shares_within_0.3_eV_of_the_conduction_band_bottom_percent": {"W 5d": 60, "O 2p": 25, "Zr 4d": 8, "Ca 3d": 3, "the rest": 4}, "shares_of_the_highest_filled_state_percent": {"O 2p": 98, "the rest": 2}, "shares_of_the_lowest_empty_state_percent": {"W 5d": 67, "O 2p": 17, "Zr 4d": 8, "Ca 3d": 5, "the rest": 3}}, "ground_state": {"method": "r²SCAN", "program": "our DFT code", "energy_above_hull_meV_per_atom": 109, "magnetic_order": "none"}, "run_times": {"this_property": ["Our DFT code, r²SCAN single point with density of states, 2 runs (18 atoms, 108 k-points, 864-point k-mesh for the density of states): 16 to 18 s each on 16 vCPUs (AMD EPYC).", "Of these, the runs added for the analysis of the shells (methods run: r²SCAN) used 4.8 vCPU-minutes.", "Of these, the runs added for the analysis of the band edges (methods run: r²SCAN) used 4.3 vCPU-minutes.", "A calculation may also rest on runs that weren't added for it."]}}